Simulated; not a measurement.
{"formula": "KTcO4", "space_group": "I4_1/a", "property": "point defect", "of": {"defect": "Tc vacancy"}, "method": {"name": "r²SCAN supercell at one k-point, searched from several starting structures in PBEsol, corrected for its size, and set against HSE06's band edges", "program": "VASP 6.6.1, with our DFT code for the band edges and the permittivity, and pydefect 0.10.1 for the correction"}, "notes": ["Charges from +3 to −7 were calculated, in a supercell of 60 atoms whose images lie 10.9 Å apart. There, at one mean-value k-point, away from Γ, VASP relaxed 66 defect structures with PBEsol, and then, with r²SCAN, the best at each charge that the defect held. A relaxation stops, often at its first step in the second functional, once it is predicted to gain under 4 meV more in the first or 8 meV in the second, and that gain is counted. One that runs out of steps may have up to 50 meV left. The size correction (after Kumagai and Oba) uses a static permittivity of 4.8 to 5.6 by axis.", "Each charge's spin was chosen at a k-point that splits degenerate levels, and in PBEsol unless another came close there, so a higher one may be the true one. Only the nearest neighbours are listed, so longer bonds may be left out.", "The remaining notes are on the crystal's structure and ground state.", "The gap in r²SCAN is typically 20 to 30% too narrow, by our tests."], "caution": "Some of these results are doubtful; see the notes after them.", "values": {"stable_charges": null, "transition_levels": null, "formation_energy_with_fermi_level_at_valence_band_top_eV": null, "formation_energy_with_fermi_level_in_mid_gap_eV": null}, "structure": {"origin_choice": 2, "cell": {"a": 5.657, "c": 12.62}, "sites": [["K", "4a", 0, 0.25, 0.125], ["Tc", "4b", 0, 0.25, 0.625], ["O", "16f", 0.1198, 0.0314, 0.7024]], "relaxed_in": "r²SCAN", "starting_structure": "a calculated one from the Materials Project"}, "ground_state": {"method": "r²SCAN", "program": "our DFT code", "energy_above_hull_meV_per_atom": 0, "magnetic_order": "none"}, "notes_on_the_results": {"notes": ["The band edges are HSE06's, by our DFT code, 4.8 eV apart. Aligned by the mean electrostatic potential, HSE06's valence-band top lies 0.70 eV below r²SCAN's, and its conduction-band bottom 0.35 eV above r²SCAN's, whose gap is 3.72 eV with the supercell's settings. Unless it is said below, a deep level stays put while those edges move, so its depth changes by that edge's shift.", "The defect's levels aren't settled, since at a charge of +3 the whole cell rearranged. Started from the same rearrangement, the perfect supercell gains nothing that matters in PBEsol, so the rearrangement is the defect's own, and reaches too far for this cell.", "The study goes on without counting those runs of the defect, so none of the numbers below is settled. As the Fermi level rises through the gap, the defect's charge goes from +2 to +1, then 0. (+2/+1) lies 0.41 eV above the valence-band top and 4.36 eV below the conduction-band bottom. (+1/0) lies 2.25 eV above the valence-band top and 2.51 eV below the conduction-band bottom.", "At a charge of 0, with three unpaired electrons and 98% of the atoms' spin on four O, one O atom nearby moves 1.5 Å, and then has 1 O at 1.27 Å, while 2 other O atoms move 0.8 to 1.2 Å, and 4 atoms have between them formed 2 O–O bonds of 1.27 Å. At a charge of +1, one O atom nearby moves 1.1 Å, and then has 1 O at 1.22 Å, while 3 other O atoms move 1.0 to 1.1 Å, and 4 atoms have between them formed 2 O–O bonds of 1.22 Å. At a charge of +2, with one unpaired electron and 67% of the atoms' spin on two O, one O atom nearby moves 1.2 Å, and then has 1 O at 1.20 Å, while 3 other O atoms move 1.0 to 1.1 Å, and 4 atoms have between them formed 2 O–O bonds of 1.20 Å.", "Formation energy, not settled: 4.65 eV with the Fermi level in mid-gap (1.98 eV at the valence-band top and 4.65 eV at the conduction-band bottom), under the conditions of growth that favour the defect most, with a chemical potential, counted from the element at 0 K, of −4.64 eV for Tc, in equilibrium with O₂ gas at 1000 K and 1 bar and solid K₃TcO₅ (structure by analogy). Under the conditions that favour it least, it costs 3.70 eV more.", "At a charge of +2 the defect can capture an electron from the conduction-band bottom, which frees 4.36 eV. Its luminescence isn't settled, since its levels aren't, so these numbers are only for information. The atoms then move, by 3.0 amu^½ Å in mass-weighted distance, and give 0.76 eV to phonons, so the emission peaks at 3.59 eV. Of that relaxation, 0.31 eV is the correction for the cell's size, mostly for the ions' polarisation beyond it. The motion and its forces are only those within the cell. By the forces that set off that motion, the phonons' mean energy is 85 meV, and so the Huang–Rhys factor is 9.0. That makes the band 0.60 eV wide at half its height in the cold, and 0.62 eV at 300 K. The two states' parabolas cross 4.2 eV up, which is the classical barrier to capture without light. Any error in HSE06's gap passes into these energies.", "At a charge of +3, −2 and −3 at least one starting structure didn't settle, or rearranged the whole cell, and is left out. At a charge of −5 or above, the vacancy's holes can bond the anions around it in many ways. So further starting structures brought those anions together, or moved one towards the empty site. The most promising new structures, if any, were also relaxed in r²SCAN, and count where it finds them clearly lower. A still lower one isn't ruled out.", "These further numbers aren't settled. Another state at a charge of +3 isn't counted, since the whole cell rearranged. If it is counted, then by r²SCAN's own states, at +3, +2, +1, 0, −1, −2, −3, −4, −5, −6 and −7, the uncounted state at a charge of +3 misses being stable by 0.58 eV.", "The remaining notes are on the crystal's structure and ground state.", "Learned potentials relaxed some other structures of this formula and put them higher, and DFT didn't calculate them, so one may still be lower."], "on_the_method": {"known_error": "This sort of defect wasn't checked systematically, but donors' levels deeper than 0.1 eV were 0.4 eV from measured ones on average, and anion vacancies' 0.6 eV; formation energies were 0.5 eV off for Schottky and Frenkel pairs, nearly all in halides, and a like calculation of neutral oxygen vacancies was 0.8 eV off."}}, "run_times": {"this_property": ["Our DFT code, r²SCAN single point (12 atoms, 4×4×4 k-mesh): 7 s on 4 vCPUs (AMD EPYC).", "Our DFT code, HSE06 single point (12 atoms, 32 k-points): 39 s on 16 vCPUs (AMD EPYC).", "Our DFT code, r²SCAN single point with band energies (12 atoms, 5×5×5 k-mesh, bands at 4 k-points): 7 s on 4 vCPUs (AMD EPYC).", "Our DFT code, r²SCAN DFPT Γ-point phonons, permittivity and Born charges with their ground state (12 atoms, 4×4×4 k-mesh, further k-points of its own for the field's response): 20 s on 16 vCPUs (AMD EPYC).", "pydefect, finite-size charge corrections, 79 runs: 2 to 3 s each on 4 vCPUs, summing to 3.0 min.", "Its runs, timed or not, include those on the perfect crystal, and any on an element, but not those behind its hull of competing phases."]}}